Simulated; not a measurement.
{"formula": "Bi5Ti2O12", "space_group": "C2/m", "property": "a calculation that gave no result", "of": {"calculation": "a search for hops in a learned potential", "settings": {"ion": "O", "by": "interstitial"}}, "method": {"name": "a search for hops in a learned potential, for the crystal as relaxed in r²SCAN", "program": "UPET 0.3.1, and the DFT code"}, "notes": ["The remaining notes are on the crystal's structure and ground state.", "Without a U, r²SCAN can turn an insulating oxide or halide with moments into a metal.", "r²SCAN can give a metal moments that are too large, or that the real one lacks, and can choose the wrong order."], "caution": "The crystal's structure or ground state is in some doubt; see the notes after the results.", "structure": {"cell": {"a": 12.642, "b": 6.057, "c": 7.321, "beta": 107.55}, "sites": [["Bi", "2a", 0, 0, 0], ["Bi", "4i", 0.3085, 0, 0.1484], ["Bi", "4i", 0.3121, 0, 0.6662], ["Ti", "4h", 0, 0.2383, 0.5], ["O", "4i", 0.0018, 0, 0.3241], ["O", "4i", 0.4996, 0, 0.68], ["O", "8j", 0.1417, 0.242, 0.072], ["O", "8j", 0.1598, 0.2676, 0.5863]], "relaxed_in": "r²SCAN", "starting_structure": "a calculated one from the Alexandria database"}, "ground_state": {"method": "r²SCAN", "program": "dft", "energy_above_hull_meV_per_atom": 62, "magnetic_order": "ferromagnetic", "kind_of_order_is_decided_in_this_method": false}, "notes_on_the_results": {"notes": ["No barrier is given for interstitial O, since the search in the learned potential failed to reach the saddle of a hop that may decide the barrier. So DFT had no sound path to calculate. The search ran in the learned potential PET-OMat, in a supercell of 76 atoms that repeats every 9.5 Å, with the crystal's lattice held. The interstitial and its saddles were then relaxed again in a cell of 304 atoms (16.2 Å), whose energies are given. In PET-OMat the perfect supercell is slightly unstable: relaxed from small random shifts, its atoms end up to 0.19 Å from their sites, and its energy falls by 4.1 meV per atom, or 0.31 eV in all. The hops are those of the distorted supercell, with one of each kind standing for the rest. The interstitial can rest in several forms. Form A is at (0.09, 0.28, 0.11), with 1 O at 1.43 Å. Form B, which is 0.05 eV higher, is at (0.86, 0.19, 0.05), with 1 O at 1.48 Å. Form C, which is 0.04 eV higher, is at (0.91, 0.28, 0.03), with 1 O at 1.44 Å. Energies are counted from the interstitial's lowest form. The interstitial's lowest hops are one from form A to form B, in which 2 atoms move together, by 0.94 and 0.82 Å, with its saddle at 0.08 eV; one from form A to form C, in which 2 atoms move together, by 0.86 and 0.82 Å, at 0.13 eV; one from form A to form A, in which 2 atoms move together, by 3.27 and 0.82 Å, at 0.46 eV; one from form A to form C, in which 2 atoms move together, by 2.54 and 2.49 Å, at 1.02 eV; one from form A to form B, in which 2 atoms move together, by 2.94 and 2.54 Å, at 1.02 eV. Of 40 candidate hops, 11 were followed to a saddle. The search dropped 9 of the 40 beforehand, for lying over about 5 eV halfway or for sliding to another resting place. As the potential relaxes them, without DFT, the hops that it followed to a saddle cross the crystal along b at 1.02 eV, which is at best an upper limit. That figure doesn't count as a value. Halfway along, and roughly relaxed by the potential in the smaller cell, 2 hops whose saddles weren't reached lie at 0.27 eV and 0.53 eV. The search broke down there, so that is no result. Their bands had their highest images at 0.53 eV and 9.93 eV when given up, which is no result either. Every barrier, place, length and energy here, but the perfect crystal's, comes from structures that the learned potential relaxed and DFT didn't. Fixed settings of the search for hops, unless a run says otherwise: BFGS relaxes the defect's forms to 0.015 eV/Å or for 150 steps, whichever comes first. Each hop is first relaxed halfway along, in up to 5 of the roomiest ways past the atoms in between. Only hops that may bear on a barrier, and a few more, get a band, by one of those ways. Another way gets one only if its middle lies below that band's top, so a lower way can be missed. A band starts with 5 to 9 images between its ends, and has springs of 1 eV/Å² and the improved tangent. FIRE moves it to 0.3 eV/Å or for 25 steps, and then, with its top image climbing and looser limits for the others, to 0.04 eV/Å or for 80 steps. A band that passes a resting place is split there. A top image that hasn't settled is then moved on its own, by BFGS. A hop is given up if its ends relax to other places, if over 0.12 eV/Å is left on its top image, or if an atom jumps over 2.2 Å between images. In a larger cell BFGS relaxes each form and saddle to 0.01 eV/Å or for 110 steps, with a saddle kept from moving along its unstable mode, or along its band if none is found. It counts as lost there if its fastest atom's distance to one of its 4 nearest neighbours changes by over 0.3 Å. Any band still running 120 minutes into the search is stopped, and so is any relaxation at 180 minutes. Fixed settings of the denser bands in PET-OMat: up to 12 hops that still have no saddle, and may decide the easiest path or the barrier that was asked for, get such bands from two starts, and keep the lower. Those have 7 to 35 images between their ends, whatever number the run has set, and springs of 5 eV/Å². FIRE moves them whole for up to 250 steps, and only then do their top images climb, by BFGS. They are given up 220 minutes into the search, and in this potential the search's other two limits on time are 180 minutes longer than usual. Within one search, any second potential only recalculates the energies, with no atom moved, and its figures aren't given here.", "The remaining notes are on the crystal's structure and ground state.", "The magnetic order is undecided, since the lowest states are too close to rank with confidence."]}, "run_times": {"this_calculation": ["The learned potential PET-OMat, relaxations and nudged elastic bands for an interstitial's hops, then single points of the smaller cell in MACE-MPA-0 (77 atoms, at least 11 paths, minima and saddles relaxed again with 305 atoms): 4.1 h on 16 vCPUs (AMD EPYC)."]}}